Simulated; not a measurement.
{"formula": "Li6MnV3(PO4)6", "space_group": "P1", "property": "Bader charges", "method": {"name": "r²SCAN+U (U = 1.7 eV on Mn and 1 eV on V), with Bader's analysis of the density", "program": "our DFT code", "known_error": "In our tests on over 100 crystals, our DFT code's and VASP's mean charges of an element differed by 0.01 e in the median, and by about 0.3 e at most, in perchlorates, where our DFT code's match a calculation with all the electrons."}, "notes": ["Sites are numbered by element in the order of the structure's list, and are given only where an element's atoms differ by 0.05 e or more.", "A Bader charge is not an oxidation state: in a salt it's usually smaller, and in an alloy it also counts how the atoms share the space.", "Our own script averages the atoms' charges, and gives any maximum of the density on a bond between two like atoms of a non-metal or metalloid to those atoms.", "The remaining notes are on the crystal's structure and ground state.", "In our tests on oxides, the gap in r²SCAN with a U missed measured ones by 0.5 eV on average, and was about as often too wide as too narrow.", "r²SCAN+U can choose the wrong magnetic order, or give one to a crystal that really has none.", "With a U, an order of the d orbitals can distort a crystal far more than it really does."], "caution": "The crystal's structure or ground state is in some doubt; see the notes after the results.", "structure": {"cell": {"a": 8.383, "b": 8.39, "c": 8.865, "alpha": 62.06, "beta": 62.31, "gamma": 60.06}, "sites": [["Li", "1a", 0, 0, 0], ["Li", "1a", 0.0602, 0.8126, 0.7058], ["Li", "1a", 0.2527, 0.4057, 0.9983], ["Li", "1a", 0.4091, 0.0747, 0.7031], ["Li", "1a", 0.5973, 0.6519, 0.9972], ["Li", "1a", 0.6733, 0.4613, 0.7039], ["Mn", "1a", 0.9806, 0.3826, 0.9076], ["V", "1a", 0.1869, 0.5864, 0.2896], ["V", "1a", 0.4778, 0.882, 0.4108], ["V", "1a", 0.6825, 0.0856, 0.7985], ["P", "1a", 0.0869, 0.1856, 0.6027], ["P", "1a", 0.3, 0.9796, 0.102], ["P", "1a", 0.3735, 0.4904, 0.6032], ["P", "1a", 0.578, 0.2711, 0.1029], ["P", "1a", 0.7843, 0.7749, 0.6007], ["P", "1a", 0.868, 0.7033, 0.1026], ["O", "1a", 0.0724, 0.603, 0.1218], ["O", "1a", 0.1286, 0.1695, 0.7638], ["O", "1a", 0.1407, 0.3439, 0.4396], ["O", "1a", 0.1769, 0.1921, 0.0664], ["O", "1a", 0.1881, 0.5319, 0.7624], ["O", "1a", 0.1986, 0.8569, 0.1249], ["O", "1a", 0.2098, 0.9836, 0.573], ["O", "1a", 0.3248, 0.5463, 0.4377], ["O", "1a", 0.359, 0.9005, 0.2726], ["O", "1a", 0.4548, 0.4763, 0.1195], ["O", "1a", 0.4852, 0.6102, 0.572], ["O", "1a", 0.4899, 0.9435, 0.9434], ["O", "1a", 0.4966, 0.1283, 0.271], ["O", "1a", 0.4981, 0.2725, 0.6558], ["O", "1a", 0.5442, 0.2746, 0.9409], ["O", "1a", 0.5818, 0.8837, 0.5679], ["O", "1a", 0.7226, 0.7565, 0.2719], ["O", "1a", 0.7677, 0.5905, 0.7605], ["O", "1a", 0.7904, 0.2222, 0.0653], ["O", "1a", 0.818, 0.9036, 0.6545], ["O", "1a", 0.8194, 0.5793, 0.0616], ["O", "1a", 0.8709, 0.2231, 0.6533], ["O", "1a", 0.8722, 0.8944, 0.9418], ["O", "1a", 0.9412, 0.7297, 0.4364]], "relaxed_in": "r²SCAN+U (U = 1.7 eV on Mn and 1 eV on V)", "starting_structure": "a calculated one from the Alexandria database"}, "values": {"mean_charges_e": {"Li": 0.91, "Mn": 1.62, "V": 2.16, "P": 3.89, "O": -1.54}, "charges_of_unlike_sites_e": {"V1": 2.11, "V2": 2.32, "V3": 2.04, "O1": -1.55, "O2": -1.6, "O3": -1.52, "O4": -1.57, "O5": -1.61, "O6": -1.55, "O7": -1.52, "O8": -1.51, "O9": -1.38, "O10": -1.55, "O11": -1.53, "O12": -1.56, "O13": -1.45, "O14": -1.54, "O15": -1.56, "O16": -1.49, "O17": -1.44, "O18": -1.6, "O19": -1.58, "O20": -1.54, "O21": -1.58, "O22": -1.54, "O23": -1.56, "O24": -1.52}, "mean_basin_volumes_Å3": {"Li": 3.2, "Mn": 9.9, "V": 7.6, "P": 2.8, "O": 15.5}}, "ground_state": {"method": "r²SCAN+U", "program": "our DFT code", "energy_above_hull_meV_per_atom": 21, "magnetic_order": "ferromagnetic", "kind_of_order_is_decided_in_this_method": false}, "notes_on_the_results": {"notes": ["The basins leave out 3% of the cell, where the density is under 0.001 electrons per bohr³.", "The remaining notes are on the crystal's structure and ground state.", "The crystal's relaxation began in space group R3 with 40 atoms in the primitive cell, and didn't keep that symmetry.", "The magnetic order is undecided, since the lowest states are too close to rank with confidence."]}, "run_times": {"this_property": ["Our DFT code, r²SCAN+U single point with Bader charges (40 atoms, 90 k-points, spin-polarised): 6.3 min on 16 vCPUs (Intel Xeon)."]}}